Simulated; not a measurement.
{"formula": "BiSiSe3", "space_group": "R-3", "property": "band gap under pressure", "method": {"name": "r²SCAN+rVV10, from cells of slightly less and more volume with the shape and atoms relaxed, at 0 K", "program": "dft", "known_error": "In our tests of r²SCAN on nine mostly stiff crystals without moments, the gap's dE/d ln V was on average 1.0 eV from the measured one and its dE/dP 7 meV per GPa, though a soft crystal's error per GPa can be many times that."}, "notes": ["Its molecules, chains or layers are only weakly bound to one another, so the modulus, and any slope per GPa, is rough.", "The remaining notes are on the crystal's structure and ground state.", "The ground state's two gaps alone don't show whether spin–orbit coupling has inverted the bands.", "Without spin–orbit coupling, the gap in r²SCAN+rVV10 of a compound of Pb, Bi or Po can be far wider than the real one, as it is in PbTe and Bi₂Te₃.", "With spin–orbit coupling a gap in r²SCAN+rVV10 is usually too narrow, unless the bands are inverted, so it needn't be nearer the real one than the gap without."], "caution": "Some of these results are doubtful; see the notes after them.", "values": {"gap_slope_with_pressure_meV_per_GPa": -131, "gap_slope_with_log_volume_eV": 3.12, "least_direct_gap_slope_with_log_volume_eV": 3.12, "hydrostatic_bulk_modulus_GPa": 23.7}, "structure": {"cell": {"a": 6.797, "c": 20.546}, "sites": [["Bi", "6c", 0, 0, 0.167], ["Si", "6c", 0, 0, 0.4442], ["Se", "18f", 0.0017, 0.3206, 0.5908]], "relaxed_in": "r²SCAN+rVV10", "starting_structure": "a guess, made by putting other elements into another crystal's structure, and relaxing or resizing it with learned potentials"}, "ground_state": {"method": "r²SCAN+rVV10", "program": "dft", "energy_above_hull_meV_per_atom": 0, "band_gap_eV": 1.04, "band_gap_with_spin_orbit_eV": 0.52, "magnetic_order": "none"}, "notes_on_the_results": {"notes": ["With 2% less and more volume (steps of 0.02 in ln V), and the shape and atoms relaxed, the pressure changes by +0.52 and −0.43 GPa, which is a bulk modulus of 23.7 GPa. Each 1% of volume changes a by 0.13% and c by 0.74%.", "The r²SCAN+rVV10 gap changes by −64 meV when squeezed and by +60 meV when stretched, so dE/d ln V is 3.12 eV and dE/dP is −131.4 meV per GPa.", "The gap stays direct, so the least direct gap has nearly the same slope.", "Spin–orbit coupling more than halves the gap in r²SCAN+rVV10, so these values, which leave it out, may be far off."]}, "run_times": {"this_property": ["r²SCAN+rVV10 relaxation in a fixed cell, 5 runs (10 atoms, 196 k-points): from 18 s (1 step) to 52 s (5 steps) on 16 vCPUs, summing to 2.9 min.", "r²SCAN+rVV10 single point with band energies (10 atoms, 98 k-points, bands at 35 k-points): 6 s on 16 vCPUs (AMD EPYC).", "r²SCAN+rVV10 single point with band energies, 2 runs (10 atoms, 50 k-points, bands at 35 k-points): 13 to 15 s each on 4 vCPUs (AMD EPYC).", "Together these used 49 vCPU-minutes."]}}